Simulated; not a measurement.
{"formula": "PrRu4P12", "space_group": "Im-3", "property": "relaxed structure and ground state", "method": {"name": "rVV10", "program": "VASP 6.6.1", "in_general": "The crystal is relaxed with density functional theory in VASP, a plane-wave PAW code, using rVV10, a nonlocal van der Waals functional, with spin. DFT starts from a learned potential's guess (PET-MAD or PET-OMat) where that lies near the starting structure, and from the starting structure too where the guess goes far. A few collinear magnetic orders are tried wherever a moment survives, and the relaxation keeps the starting symmetry unless such an order lowers it. All this is at 0 K, for perfectly ordered crystals, without zero-point energy, spin–orbit coupling or a Hubbard U. VASP gives the energies, forces and stresses, and our own optimiser moves the atoms and the cell, with the stress corrected for the finite cutoff.", "caveats": ["Holding 4f in the core can leave false steps in formation energy against La and Lu, which keep it in the valence. We haven't measured them in rVV10. A frozen 4f shell overstates the lanthanides' contraction. In our r²SCAN tests against measured cells, insulators' volumes were typically 2% too large with Pr or Nd and 1 to 2% too small with Dy to Tm, against 0.5% too large with Y, La or Lu.", "Our PAW files hold the 4f electrons of Pr in the core, as those of a trivalent ion, so its 4f moments and levels are left out unless a method treats that shell by name."]}, "notes": ["Pr is calculated as trivalent, with its 4f electrons held in the core, so their moment and levels are left out.", "Holding 4f in the core can leave false steps in formation energy against La and Lu, which keep it in the valence. We haven't measured them in rVV10. A frozen 4f shell overstates the lanthanides' contraction. In our r²SCAN tests against measured cells, insulators' volumes were typically 2% too large with Pr or Nd and 1 to 2% too small with Dy to Tm, against 0.5% too large with Y, La or Lu."], "values": {"volume_Å3_per_atom": 16.15, "density_g_per_cm3": 5.54, "formation_energy_eV_per_atom": -0.6, "band_gap_eV": 0.0, "magnetic_order_without_4f_moments": "none"}, "structure": {"cell": {"a": 8.189}, "sites": [["Pr", "2a", 0, 0, 0], ["Ru", "8c", 0.25, 0.25, 0.25], ["P", "24g", 0, 0.1427, 0.3578]], "relaxed_in": "rVV10", "starting_structure": "a calculated one from the Materials Project", "before_relaxation": {"space_group": "Im-3", "cell": {"a": 8.072}, "sites": [["Pr", "2a", 0, 0, 0], ["Ru", "8c", 0.25, 0.25, 0.25], ["P", "24g", 0, 0.1434, 0.3584]]}}, "notes_on_the_results": {"notes": ["Relaxed PrRu₄P₁₂: space group Im-3, 17 atoms in the primitive cell, 16.15 Å³ per atom, 5.54 g/cm³", "Neighbours: Pr has 12 P at 3.15 Å and 8 Ru at 3.55 Å. Ru has 6 P at 2.40 Å and 2 Pr at 3.55 Å [RuP₆ octahedron, angles 82 to 98°]. P has 2 P at 2.33 and 2.34 Å, 2 Ru at 2.40 Å and 1 Pr at 3.15 Å.", "Formation energy: −0.600 eV per atom, from double hcp Pr (space group P6_3/mmc), hcp Ru (space group P6_3/mmc) and black P (space group Cmce; measured enthalpies usually start from red P or else from white P, which lies higher).", "Magnetism: no moments survive from a start with parallel spins. Pr's 4f moment is left out, since its 4f electrons are held in the core.", "Band gap (rVV10): none, so it is a metal. The density of states at the Fermi level, averaged over about 0.1 eV, is 0.27 per eV per atom."]}, "run_times": {"this_calculation": ["The learned potential PET-OMat, first guess at the structure, which DFT may not use (17 atoms): 8 s on 4 vCPUs (AMD EPYC).", "VASP, rVV10 single point, 2 runs (17 atoms): 63 s (6×6×6 k-mesh) and 71 s (3×3×3 k-mesh, spin-polarised, light settings) on 32 vCPUs.", "The learned potential PET-OMat, finite-difference Hessian to precondition DFT's relaxation (17 atoms): 17 s on 4 vCPUs (AMD EPYC).", "VASP, rVV10 relaxation (17 atoms, 5×5×5 k-mesh, 3 steps): 2.1 min on 32 vCPUs (AMD EPYC).", "VASP, rVV10 single point with band energies (17 atoms, 6×6×6 k-mesh, bands at 35 k-points): 95 s on 32 vCPUs (Intel Xeon).", "Together these used 3.2 vCPU-hours."]}}